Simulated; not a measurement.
{"formula": "Al2IrO6", "space_group": "P4_2/mnm", "property": "surface energy and work function", "of": {"face": "(1 0 0)", "termination": "3 O, with Al2Ir at 0.87 Å beneath it as cut"}, "method": {"name": "r²SCAN on a slab", "program": "dft", "known_error": "In our r²SCAN tests on four faces of Fe and Ni, work functions were 0.25 to 1.0 eV too low, and Fe's mean surface energy matched measurement; other magnets' are untested."}, "notes": ["Those differ slightly, which adds to the error of any difference between the runs, and can by itself fail a check.", "The slab was started in the crystal's magnetic order, and no other was tried at the face.", "The surface stress is rough: in our test on one face of a metal, it went from 0.8 to 1.9 N/m with the mesh and the thickness.", "The moments are sizes, for each element's outermost atoms, however deep those lie. Each is within a sphere whose radius is about 0.4 of its atom's shortest bond, so a change in that bond at the face changes the value by that alone.", "The cut breaks 10.3 Al–O (1.87 Å) and 5.2 Ir–O (1.88 Å) bonds per nm², for the two new faces together.", "The slab is bare and stoichiometric. A learned potential (PET-OMat) chose its cut and starting positions, from which r²SCAN relaxed it. A reconstruction may have been missed, and no other thickness was tried.", "The values leave out spin–orbit coupling.", "The remaining notes are on the crystal's structure and ground state.", "Without a U, r²SCAN can turn an insulating oxide or halide with moments into a metal.", "The magnetic orders were compared without spin–orbit coupling, which is strong on Ir, and can change which is lowest.", "r²SCAN can give a metal moments that are too large, or that the real one lacks, and can choose the wrong order."], "caution": "Some of these results are doubtful; see the notes after them.", "structure": {"cell": {"a": 4.398, "c": 8.813}, "sites": [["Al", "4e", 0, 0, 0.332], ["Ir", "2a", 0, 0, 0], ["O", "4f", 0.3031, 0.3031, 0], ["O", "8j", 0.301, 0.301, 0.3299]], "relaxed_in": "r²SCAN", "starting_structure": "a calculated one from the Alexandria database", "slab": {"atoms": 108, "thickness_A": 13.2, "surface_cell": {"a": 8.81, "b": 8.8, "gamma": 90.0}}}, "values": {"surface_energy_J_per_m2": 1.72, "work_function_eV": null, "tensile_surface_stress_averaged_over_directions_N_per_m": 1.1, "outer_atoms_move_out_from_slab_middle_A": {"O": 0.12}, "moment_within_spheres_of_topmost_atoms_μB": {"Ir": 0.93}, "their_moment_within_spheres_in_the_crystal_μB": {"Ir": 0.34}}, "ground_state": {"method": "r²SCAN", "program": "dft", "energy_above_hull_meV_per_atom": 42, "magnetic_order": "antiferromagnetic"}, "notes_on_the_results": {"notes": ["The crystal has next to no gap, but the slab has one of 0.23 eV, and its Fermi level is taken at the middle of that. So its levels are unreliable, and aren't given as values.", "Another cut of this face gives 1.7 J/m²."]}, "run_times": {"this_property": ["The learned potential PET-OMat, first guess at the structure, which DFT may not use (36 atoms): 10 s on 4 vCPUs (Intel Xeon).", "The learned potential PET-OMat, screening and relaxations of candidate slabs, 5 runs: from 11 s (at most 96 atoms) to 15 min (at most 200 atoms, 8 faces) on 16 vCPUs, summing to 21 min.", "r²SCAN relaxation in a fixed cell (72 atoms, 30 k-points, spin-polarised, cell with vacuum, 8 steps): 9 s on one H100 GPU.", "r²SCAN relaxation in a fixed cell, 3 runs (spin-polarised, cell with vacuum): from 94 s (72 atoms, 36 k-points, 5 steps) to 9.5 min (108 atoms, 25 k-points, 8 steps) on 16 vCPUs (AMD EPYC), summing to 15 min.", "r²SCAN single point, 7 runs (spin-polarised): from 40 s (36 atoms, 648 k-points) to 7.9 min (108 atoms, 49 k-points, cell with vacuum) on 16 vCPUs (AMD EPYC), summing to 23 min.", "r²SCAN single point with band energies, 2 runs (bands at 16 k-points, spin-polarised, cell with vacuum): 1.7 min (72 atoms, 81 k-points) and 8.0 min (108 atoms, 49 k-points) on 16 vCPUs (AMD EPYC).", "r²SCAN single point with band energies (108 atoms, 49 k-points, bands at 16 k-points, spin-polarised, cell with vacuum): 90 min on 16 vCPUs (AMD EPYC).", "Together these used 42 vCPU-hours and 9 s of an H100.", "These runs were for 4 cuts of its faces together."]}}